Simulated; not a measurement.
{"formula": "Cs2NbNiS4", "space_group": "Fddd", "property": "magnetic ordering temperature, exchange couplings and magnons", "method": {"name": "r²SCAN+rVV10 fit to collinear orders' energies, with a classical Monte Carlo", "program": "The DFT code and UppASD 6.0.2", "known_error": "On insulators in our tests, it came within a quarter of the measured ordering temperature for 8 of 17, and was mostly too high."}, "notes": ["These values belong to the calculated collinear order, which may well not be the real one, and another order would have others.", "The couplings are from the energies of collinear orders, with the relaxed crystal held. 11 runs were made, in cells of up to 32 atoms. The k-meshes have 24 to 48 points.", "The Curie–Weiss temperature is much rougher than an ordering temperature, and can have the wrong sign where couplings compete.", "With the same couplings, quantum spins S would have mean-field and Curie–Weiss temperatures (S + 1)/S times as large as these classical ones.", "For Cr, Mn, Fe and Ni, r²SCAN's couplings are about 1.2 to 2.2 times too strong (judging by Alaei et al., arXiv:2504.15764). Classical spins order too low, which partly hides that in the temperature.", "The remaining notes are on the crystal's structure and ground state.", "r²SCAN's large moments can open a gap in a chalcogenide or pnictide of Fe, Co or Ni that is really a metal, as FeSe is, though a real gap may also be over twice as wide.", "r²SCAN+rVV10 can choose the wrong magnetic order, or give one to a crystal that really has none."], "caution": "Some of these results are doubtful; see the notes after them.", "structure": {"origin_choice": 2, "cell": {"a": 5.582, "b": 13.78, "c": 24.763}, "sites": [["Cs", "16g", 0.125, 0.125, 0.4484], ["Ni", "8a", 0.125, 0.125, 0.125], ["Nb", "8b", 0.125, 0.125, 0.625], ["S", "32h", 0.1223, 0.2838, 0.3225]], "relaxed_in": "r²SCAN+rVV10", "starting_structure": "a calculated one from the Alexandria database"}, "values": {"neel_temperature_K": null}, "ground_state": {"method": "r²SCAN+rVV10", "program": "dft", "energy_above_hull_meV_per_atom": 14, "magnetic_order": "antiferromagnetic"}, "notes_on_the_results": {"notes": ["The fit is too poor for any of the figures below to be given as a value. Such a misfit comes from couplings of more than two spins, from orbitals that are filled differently in different orders, or from longer couplings than could be fitted.", "They are fitted to E = −Σ J e·e over pairs of unit vectors, so a positive J favours parallel spins. There are 4 couplings, out to 8.2 Å, which take in those of longer bonds. Of the couplings, 2 are too small to tell from none, and taken as none. The fit misses the energies by 0.06 meV per spin, where those energies span 0.70 meV per spin. The spins are Ni 1.0 μB, by the orders' net moments.", "The chief couplings in meV, each with the first atom's number of such neighbours and how their spins lie: Ni–Ni −0.19 (4 at 7.22 Å, 25% opposed), +0.16 (4 at 8.23 Å, 75% opposed).", "All of one atom's couplings add up to: Ni −0.70 meV. In such a sum each counts as positive where it favours this order. In the model, parallel spins lie 0.30 meV per spin below this order, with the structure held.", "Cooled in UppASD, the model ends in a spiral or canted state, 0.88 meV per spin below this order. In that state the Ni–Ni pairs at 7.22 Å that are parallel in this order have a mean cosine of −0.60, and the Ni–Ni pairs at 8.23 Å that are opposed in this order have a mean cosine of +0.96.", "In a classical Monte Carlo (UppASD) the cooled state orders at 2.6 K, against 4.0 K in mean field. That state isn't the collinear order that was calculated. The Curie–Weiss temperature is −0.36 K for these classical spins."]}, "run_times": {"this_property": ["r²SCAN+rVV10 single point, 11 runs (spin-polarised): from 13 s (16 atoms, 48 k-points) to 4.0 min (32 atoms, 24 k-points) on 16 vCPUs (Intel Xeon), summing to 11 min.", "UppASD, classical Heisenberg Monte Carlo temperature scan with the model's ground state (4 spins and 16 couplings per cell, supercells of some thousands of spins): 43 s on 16 vCPUs (AMD EPYC).", "Together these used 3.1 vCPU-hours."]}}